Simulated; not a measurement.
{"formula": "Mg5FeCl12", "space_group": "C2/m", "property": "electric field gradients and quadrupole couplings", "method": {"name": "r²SCAN+U+rVV10 (U = 2.5 eV on Fe)", "program": "dft", "known_error": "In our tests on 74 crystals, none a known magnet or with a U, 83 quadrupole couplings lay typically 10% from the measured ones, but small ones can be far off, and in four salts with nearly degenerate d orbitals Fe's Mössbauer splittings were mostly 1.6 to 3 times too large."}, "notes": ["The gradients are for atoms at rest. Vzz is the tensor's principal value of largest size. A coupling is the size of eQVzz/h, for the isotope's tabulated quadrupole moment Q (Stone, IAEA, INDC(NDS)-0833, 2021). A site's number counts its element's sites in the structure's order.", "The gradients are those of the magnetic state, whose order, uneven filling of the orbitals or slight distortion can give a site a gradient or an asymmetry that the structure's symmetry forbids. Where it makes a site's atoms differ, the largest is given. An NQR line leaves out the hyperfine field of that order, which would split it.", "The remaining notes are on the crystal's structure and ground state.", "In our tests on five chlorides and bromides, the gap in r²SCAN with a U was up to 1.5 eV too narrow.", "r²SCAN+U+rVV10 can choose the wrong magnetic order, or give one to a crystal that really has none."], "caution": "Some of these results are doubtful; see the notes after them.", "structure": {"cell": {"a": 6.277, "b": 10.828, "c": 11.849, "beta": 79.83}, "sites": [["Mg", "2a", 0, 0, 0], ["Mg", "4g", 0, 0.3333, 0], ["Mg", "4h", 0, 0.1665, 0.5], ["Fe", "2d", 0, 0.5, 0.5], ["Cl", "4i", 0.1266, 0, 0.6175], ["Cl", "4i", 0.2941, 0, 0.1175], ["Cl", "8j", 0.1272, 0.3343, 0.6175], ["Cl", "8j", 0.2059, 0.1667, 0.8825]], "relaxed_in": "r²SCAN+U+rVV10 (U = 2.5 eV on Fe)", "starting_structure": "a guess, made by putting other elements into another crystal's structure, and relaxing or resizing it with learned potentials"}, "values": {"sites": {"Mg1": {"Vzz_1e21_V_per_m2": 0.24, "asymmetry": 0.06, "isotope": "25Mg", "quadrupole_coupling_size_MHz": 1.15, "highest_NQR_line_MHz": 0.344}, "Mg2": {"Vzz_1e21_V_per_m2": 0.24, "asymmetry": 0.09, "isotope": "25Mg", "quadrupole_coupling_size_MHz": 1.16, "highest_NQR_line_MHz": 0.346}, "Mg3": {"Vzz_1e21_V_per_m2": 0.24, "asymmetry": 0.19, "isotope": "25Mg", "quadrupole_coupling_size_MHz": 1.14, "highest_NQR_line_MHz": 0.341}, "Fe": {"Vzz_1e21_V_per_m2": 20.8, "asymmetry": 0.06}, "Cl1": {"Vzz_1e21_V_per_m2": -2.16, "asymmetry": 0.96, "Vzz_axis": "along c", "isotope": "35Cl", "quadrupole_coupling_size_MHz": 4.27, "highest_NQR_line_MHz": 2.44}, "Cl2": {"Vzz_1e21_V_per_m2": -2.16, "asymmetry": 0.05, "Vzz_axis": "at 56° to its shortest bond (to Mg)", "isotope": "35Cl", "quadrupole_coupling_size_MHz": 4.26, "highest_NQR_line_MHz": 2.13}, "Cl3": {"Vzz_1e21_V_per_m2": -2.75, "asymmetry": 0.92, "Vzz_axis": "at 70° to its shortest bond (to Fe)", "isotope": "35Cl", "quadrupole_coupling_size_MHz": 5.43, "highest_NQR_line_MHz": 3.08}, "Cl4": {"Vzz_1e21_V_per_m2": -2.15, "asymmetry": 0.05, "Vzz_axis": "at 56° to its shortest bond (to Mg)", "isotope": "35Cl", "quadrupole_coupling_size_MHz": 4.24, "highest_NQR_line_MHz": 2.12}}}, "ground_state": {"method": "r²SCAN+U+rVV10", "program": "dft", "energy_above_hull_meV_per_atom": 1, "magnetic_order": "ferromagnetic", "kind_of_order_is_decided_in_this_method": false}, "notes_on_the_results": {"notes": ["By Löwdin's projections, Cl1's p orbital along the axis of Vzz holds 1.92 electrons, and the two across it 1.89 each on average; Cl2's p orbital along the axis of Vzz holds 1.93 electrons, and the two across it 1.90 each on average; Cl3's p orbital along the axis of Vzz holds 1.92 electrons, and the two across it 1.88 each on average. These counts move charge from anions to cations, so they compare only between sites with like neighbours, and to about 0.03 electron. In our tests an imbalance of under 0.2 electron followed the gradient poorly.", "Where the asymmetry is near 1, Vzz's sign and axis say little.", "The remaining notes are on the crystal's structure and ground state.", "The magnetic order is undecided, since the lowest states are too close to rank with confidence.", "The gap depends on the order: in r²SCAN+U+rVV10 and on the same k-points, another state, with opposed spins and no net moment, has a gap that is 0.11 eV wider.", "The electrons with a U may settle in several states, and this is the lowest that a search found in this cell."]}, "run_times": {"this_property": ["r²SCAN+U+rVV10 single point with electric field gradients (18 atoms, 108 k-points, spin-polarised): 36 s on 16 vCPUs (Intel Xeon).", "r²SCAN+U+rVV10 single point (18 atoms, 108 k-points, spin-polarised): 48 s on 16 vCPUs (Intel Xeon).", "Together these used 22 vCPU-minutes."]}}